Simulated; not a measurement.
{"formula": "Sr2InOsO6", "space_group": "P2_1/c", "property": "surface energy and band edges", "of": {"face": "(0 1 1)", "termination": "half a plane of In, with O at 0.88 Å beneath it as cut"}, "method": {"name": "r²SCAN on a slab, with HSE06 for the band edges that are marked so", "program": "dft"}, "notes": ["The cut leaves half of one plane on each side, and a face that ends in a whole plane can have very different values.", "The cut breaks 17.8 Sr–O (2.52 to 3.15 Å) and 10.7 In–O (2.14 to 2.15 Å) bonds per nm², for the two new faces together.", "The slab is bare and stoichiometric. A learned potential (PET-OMat) chose its cut and starting positions, from which r²SCAN relaxed it, with its middle held.", "The values leave out spin–orbit coupling.", "The remaining notes are on the crystal's structure and ground state.", "With spin–orbit coupling a gap in r²SCAN is usually too narrow, so it needn't be nearer the real one than the gap without.", "The magnetic orders were compared without spin–orbit coupling, which is strong on Os, and can change which is lowest.", "r²SCAN can choose the wrong magnetic order, or give one to a crystal that really has none."], "caution": "Some of these results are doubtful; see the notes after them.", "structure": {"cell": {"a": 5.701, "b": 5.718, "c": 9.858, "beta": 125.16}, "sites": [["Sr", "4e", 0.2566, 0.0318, 0.7502], ["In", "2a", 0, 0, 0], ["Os", "2d", 0.5, 0, 0.5], ["O", "4e", 0.1914, 0.0145, 0.2614], ["O", "4e", 0.263, 0.7049, 0.0361], ["O", "4e", 0.3348, 0.226, 0.0376]], "relaxed_in": "r²SCAN", "starting_structure": "a calculated one from the Materials Project", "slab": {"atoms": 200, "thickness_A": 23.3, "surface_cell": {"a": 11.4, "b": 11.4, "gamma": 119.9}}}, "values": {"surface_energy_J_per_m2": null, "ionisation_energy_eV": null, "electron_affinity_eV": null}, "ground_state": {"method": "r²SCAN", "program": "dft", "energy_above_hull_meV_per_atom": 0, "magnetic_order": "antiferromagnetic"}, "notes_on_the_results": {"notes": ["The slab, or the cell that it's set against, may not have kept the crystal's state of spins and orbitals, since the slab has under a quarter of that cell's gap. So its figures are unreliable, and none is given as a value.", "The remaining notes are on the crystal's structure and ground state.", "Learned potentials relaxed some other structures of this formula and put them higher, and DFT didn't calculate them, so one may still be lower.", "The ground state's band edges weren't searched for again with spin–orbit coupling, so its gap with that may be too wide.", "Without a U, the gap in r²SCAN of a compound with moments on an open d shell can be several times too narrow."], "on_the_method": {"known_error": "None applies, since it gives no value."}}, "run_times": {"this_property": ["The learned potential PET-OMat, first guess at the structure, which DFT may not use (40 atoms): 9 s on 4 vCPUs (AMD EPYC).", "The learned potential PET-OMat, screening and relaxations of candidate slabs, 4 runs: from 2.1 min (at most 96 atoms, 1 face) to 12 min (at most 200 atoms, 8 faces) on 16 vCPUs (AMD EPYC), summing to 24 min.", "r²SCAN single point, 18 runs (spin-polarised): from 19 s (40 atoms, 3×3×3 k-mesh) to 15 min (200 atoms, 9 k-points, cell with vacuum) on 16 vCPUs (AMD EPYC), summing to 92 min.", "r²SCAN single point (200 atoms, 25 k-points, spin-polarised, cell with vacuum): 36 min on 32 vCPUs (Intel Xeon).", "r²SCAN relaxation in a fixed cell, 8 runs (spin-polarised, cell with vacuum): from 84 s (80 atoms, 4 k-points, 7 steps) to 13 min (200 atoms, 4 k-points, 7 steps) on 16 vCPUs (AMD EPYC), summing to 49 min.", "r²SCAN single point, 2 runs (40 atoms, 72 k-points, spin-polarised): 1.9 to 4.8 min each on 4 vCPUs (Intel Xeon).", "r²SCAN single point with band energies, 5 runs (spin-polarised): from 18 s (40 atoms, 16 k-points, bands at 1 k-point) to 27 min (200 atoms, 9 k-points, bands at 14 k-points, cell with vacuum) on 16 vCPUs (AMD EPYC), summing to 71 min.", "HSE06 single point with band energies (40 atoms, 16 k-points, bands at 1 k-point, spin-polarised): 80 s on 32 vCPUs (AMD EPYC).", "HSE06 single point, 4 runs (4 k-points, spin-polarised, cell with vacuum): from 4.2 min (80 atoms) to 19 min (120 atoms) on 16 vCPUs (AMD EPYC), summing to 50 min.", "Together these used 96 vCPU-hours.", "These runs were for 4 cuts of its faces together."]}}